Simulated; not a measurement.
{"property": "hyperfine couplings of a paramagnetic defect, as ESR and ENDOR would see them", "host": "α-quartz SiO₂", "formula": "SiO2", "defect": "Al on a site of Si next to F on a site of O", "symbol": "Al_Si–F_O", "charge": 1, "spin_S": "1/2", "method": "Every coupling is calculated by DFT, and not measured, in the plane-wave PAW program VASP 6.6.1 (a patched build), with the tensors as in Szász, Hornos, Marsman and Gali (Phys. Rev. B 88, 075202). Each is under its method's name: the screened hybrid HSE06; DD-PBE0, an unscreened hybrid with a share of 1/ε∞ = 0.417 of exact exchange (with ε∞ from r²SCAN in our DFT code); the meta-GGA r²SCAN; or the GGA PBEsol. With less exact exchange a trapped carrier tends to spread further. The cell has 144 sites, on r²SCAN's lattice from our DFT code, with the Γ point alone, a cutoff of 400 eV and the PAW files Al_GW, F, O and Si_GW. The starting structure and the spin came from an earlier search over sites, shapes and spins, in r²SCAN and HSE06 in our DFT code. HSE06 relaxed it at that spin, aiming at forces under 0.05 eV/Å. Each method was then made self-consistent at that one structure and spin, from HSE06's orbitals. The contact term includes VASP's perturbative term for the core's polarisation at F and O, which VASP finds with a GGA's potential in every method. It leaves out the frozen core's polarisation at Al and Si. The calculation is scalar-relativistic, with no spin–orbit coupling, and so has no g shift and no orbital term. It has no vibrations either. Nuclear spins, moments and abundances are from EasySpin's table, after Stone (IAEA INDC(NDS)-0658 and 0650).", "lab_check": "For nuclei other than transition-metal guests' own, the method passed its check against 73 measured couplings of 45 centres: HSE06's median error in a coupling's size was 7%, with 65 within 30%. DD-PBE0's was 7%, r²SCAN's 10% and PBEsol's 19%. HSE06's median error in 16 measured quadrupole couplings' sizes was 8%, and 58 of 71 centres had the point group of their source's model. Signs weren't checked, and many of the measured values were read from abstracts or from others' tables. Another 8 measured centres have no finished calculation.", "known_error": "In tests in HSE06 on a few centres, the largest coupling of the atom with the most spin changed by up to 7% in a cell twice as large (5 centres, in SiC, AlN, Si₃N₄ and HfO₂), by up to 3% with a higher cutoff and finer grids (9 centres), and by under 1% when relaxed further (10). In the first two of those tests, weaker couplings changed by up to 11% and 6%. All of those were at the Γ point. For five more centres in smaller cells of InGaZnO₄, In₂O₃ and ZnO, three of them at a mean-value point, the higher cutoff and finer grids changed none by over 4%. In narrower gaps the spin reaches further, and the errors are larger: for Se⁺ in Si, in PBEsol, 512 sites on a mesh changed the nearest Si's coupling by about 20%, and a weaker one by over a factor of two. Each PAW file was tested on a few small radicals or free ions, against all-electron X2C in PySCF in the same functional, with the coupling's operator by our own code. Each isotope below has VASP's error in a for the worst test with s-like spin, and for the worst with pure p or d spin, whose a comes from polarisation alone, where there was such a test. Those errors are percentages of the all-electron HSE06 value, and a positive one lies on the side away from zero. With p or d spin, much of r²SCAN's and PBEsol's difference from HSE06 in a is this error in the core's treatment, so b and the atoms' spins compare the functionals more fairly. The field gradients weren't tested in that way. Quadrupole couplings of B, Zn, Ga, Ge and In may be somewhat off. Searching 61 defects again, with three times the random moves, found a lower state at 7 of their 183 stable charges (4%).", "definitions": "Couplings are for H = S·A·I, with the state's whole spin S, and include the sign of the isotope's magnetic moment. The isotropic part a is the contact term. The axial part b is half of the dipolar principal value of largest size, so an axial tensor has a + 2b along its axis and a − b across it. At g = 2, 28.0 MHz splits a line by 1 mT. Vzz is the electric field gradient's principal value of largest size, and η is |Vxx − Vyy|/|Vzz|. In the methods other than HSE06, b and Vzz are from the principal values whose axes lie nearest to HSE06's. An atom's spin is the net spin, in electrons, of all the space that is nearer to it than to any other atom, so a vacancy's is shared among its neighbours. The parts by angular momentum are those within its PAW sphere, which misses much of a diffuse orbital and can take in some of a neighbour's. Places are in Å from the defect's middle. They and the axes are in the Cartesian frame of the primitive cell below. A small v is a vacancy.", "notes": ["DD-PBE0 gathers the spin more tightly, and has a force of 1.4 eV/Å at this structure. In a host that screens so weakly HSE06 can still spread a hole too far.", "The quadrupole coupling of Al may be somewhat too small, through its PAW file."], "structure_in_HSE06": {"in_words": "One F lies on a 2-fold site of O, with 1 Si at 1.68 Å and 1 Al at 1.81 Å. One Al lies on a 4-fold site of Si, with 3 O at 1.65 to 1.72 Å and 1 F at 1.81 Å. Those two atoms are 1.81 Å apart.", "atoms_as_element_x_y_z_spin": ["F -0.55 0.32 -0.64 0.00", "Al 0.55 -0.32 0.64 -0.01", "O -0.16 -1.70 1.22 0.01", "Si -2.08 0.07 -1.31 0.00", "O 0.79 1.02 1.65 0.34", "O 2.08 -0.38 -0.14 0.48"]}, "spin_on_all_atoms_by_element": {"HSE06": {"Al": -0.01, "F": 0.0, "O": 1.03, "Si": -0.02}, "DD-PBE0": {"Al": -0.02, "F": 0.0, "O": 1.04, "Si": -0.01}, "r²SCAN": {"Al": -0.01, "F": 0.0, "O": 1.04, "Si": -0.02}, "PBEsol": {"Al": -0.01, "F": 0.0, "O": 1.02, "Si": -0.01}}, "isotopes": {"²⁷Al": {"I": "5/2", "γ/2π_MHz/T": 11.103, "Q_barn": 0.1466, "natural_abundance_percent": 100.0, "tests_on_radicals": {"with s-like spin": {"all_electron_a_in_HSE06_MHz": 640, "VASP's_error_percent": {"HSE06": -1, "r²SCAN": -5, "PBEsol": 0}}, "with pure p spin": {"all_electron_a_in_HSE06_MHz": -118, "VASP's_error_percent": {"HSE06": 4, "r²SCAN": 11, "PBEsol": -4}}, "VASP's_error_in_b_in_HSE06_percent": 0}}, "¹⁹F": {"I": "1/2", "γ/2π_MHz/T": 40.078, "natural_abundance_percent": 100.0, "tests_on_radicals": {"with s-like spin": {"all_electron_a_in_HSE06_MHz": 999, "VASP's_error_percent": {"HSE06": -1, "r²SCAN": 7, "PBEsol": 0}}, "with pure p spin": {"all_electron_a_in_HSE06_MHz": 153, "VASP's_error_percent": {"HSE06": 32, "r²SCAN": 205, "PBEsol": 59}}, "VASP's_error_in_b_in_HSE06_percent": 1}}, "¹⁷O": {"I": "5/2", "γ/2π_MHz/T": -5.774, "Q_barn": -0.0256, "natural_abundance_percent": 0.038, "tests_on_radicals": {"with s-like spin": {"all_electron_a_in_HSE06_MHz": -275, "VASP's_error_percent": {"HSE06": 3, "r²SCAN": 15, "PBEsol": 6}}, "with pure p spin": {"all_electron_a_in_HSE06_MHz": -58.8, "VASP's_error_percent": {"HSE06": 5, "r²SCAN": 69, "PBEsol": 19}}, "VASP's_error_in_b_in_HSE06_percent": 2}}, "²⁹Si": {"I": "1/2", "γ/2π_MHz/T": -8.465, "natural_abundance_percent": 4.6832, "tests_on_radicals": {"with s-like spin": {"all_electron_a_in_HSE06_MHz": -416, "VASP's_error_percent": {"HSE06": 1, "r²SCAN": -5, "PBEsol": 2}}, "with pure p spin": {"all_electron_a_in_HSE06_MHz": -145, "VASP's_error_percent": {"HSE06": 3, "r²SCAN": -15, "PBEsol": 8}}, "VASP's_error_in_b_in_HSE06_percent": -1}}}, "about_the_shells": "No symmetry was imposed on the runs. The approximate point group has those of the crystal's operations that keep the nearby atoms within 0.07 Å (0.2 Å in a flexible network, if its bonds match), and the main spins and their couplings within 15%, in HSE06 or on a mesh if one was run. Spins and tensors are averaged over it, since the supercell and its k-point often have less symmetry than the defect. Where they split like nuclei by more than that, the group found is too low. A shell is the nuclei of one element that lie about as far from the defect's middle and whose principal values match within about 5% of the largest, by symmetry or by chance. Its values are their mean, and its place, neighbours and axis are those of one of them. Only the defect's own atoms, those with the most spin and the most strongly coupled are given, and none that lies nearly as close to the defect's image in the next cell. The values are for one frozen structure, whose spin can be gathered on fewer atoms than ESR finds. A real centre that hops or tunnels between like distortions shows their average, and one on another of the host's sites may differ.", "approximate_point_group": "C1", "shells": [{"nucleus": "²⁷Al", "count": 1, "role": "the defect's own", "place_Å": "0.55 -0.32 0.64", "from_the_nearest_atom_with_the_most_spin_Å": 1.72, "neighbours": "3 O at 1.65 to 1.72 Å and 1 F at 1.81 Å", "spin_on_each_atom": {"HSE06": -0.015, "DD-PBE0": -0.019, "r²SCAN": -0.011, "PBEsol": -0.006}, "spin_in_its_sphere_in_HSE06": {"s": -0.004, "p": -0.009, "d": -0.002}, "isotropic_a_MHz": {"HSE06": -37.9, "DD-PBE0": -48.7, "r²SCAN": -28.9, "PBEsol": -21.0}, "axial_b_MHz": {"HSE06": 0.96, "DD-PBE0": 1.35, "r²SCAN": 0.51, "PBEsol": 0.46}, "principal_values_in_HSE06_MHz": [-39.3, -38.4, -36.0], "axis_of_b_in_HSE06": "-0.62 0.48 0.63", "quadrupole_coupling_eQVzz/h_MHz": {"HSE06": -18.9, "DD-PBE0": -19.6, "r²SCAN": -17.8, "PBEsol": -17.8}, "η_in_HSE06": 0.82}, {"nucleus": "¹⁹F", "count": 1, "role": "the defect's own", "place_Å": "-0.55 0.32 -0.64", "from_the_nearest_atom_with_the_most_spin_Å": 2.77, "neighbours": "1 Si at 1.68 Å and 1 Al at 1.81 Å", "spin_on_each_atom": {"HSE06": -0.002, "DD-PBE0": -0.002, "r²SCAN": -0.001, "PBEsol": -0.001}, "isotropic_a_MHz": {"HSE06": -10.5, "DD-PBE0": -11.8, "r²SCAN": -10.9, "PBEsol": -7.87}, "core's_part_of_a_in_HSE06_MHz": 0.33, "axial_b_MHz": {"HSE06": 1.32, "DD-PBE0": 1.48, "r²SCAN": 1.05, "PBEsol": 1.04}, "principal_values_in_HSE06_MHz": [-13.0, -10.7, -7.87]}, {"nucleus": "¹⁷O", "count": 1, "role": "the one with the most spin in HSE06", "place_Å": "2.08 -0.38 -0.14", "neighbours": "1 Si at 1.65 Å and 1 Al at 1.72 Å", "spin_on_each_atom": {"HSE06": 0.479, "DD-PBE0": 0.631, "r²SCAN": 0.353, "PBEsol": 0.297}, "spin_in_its_sphere_in_HSE06": {"s": 0.008, "p": 0.403}, "isotropic_a_MHz": {"HSE06": -31.5, "DD-PBE0": -50.4, "r²SCAN": -39.9, "PBEsol": -10.3}, "core's_part_of_a_in_HSE06_MHz": 64.5, "axial_b_MHz": {"HSE06": -76.8, "DD-PBE0": -101, "r²SCAN": -56.1, "PBEsol": -45.4}, "principal_values_in_HSE06_MHz": [-185, 45.7, 44.9], "axis_of_b_in_HSE06": "0.03 0.84 0.54", "quadrupole_coupling_eQVzz/h_MHz": {"HSE06": 7.27, "DD-PBE0": 9.08, "r²SCAN": 5.51, "PBEsol": 4.8}, "η_in_HSE06": 0.97}, {"nucleus": "¹⁷O", "count": 1, "place_Å": "0.79 1.02 1.65", "from_the_nearest_atom_with_the_most_spin_Å": 2.62, "neighbours": "1 Si at 1.63 Å and 1 Al at 1.70 Å", "spin_on_each_atom": {"HSE06": 0.338, "DD-PBE0": 0.296, "r²SCAN": 0.276, "PBEsol": 0.239}, "spin_in_its_sphere_in_HSE06": {"s": 0.005, "p": 0.287}, "isotropic_a_MHz": {"HSE06": -21.5, "DD-PBE0": -26.5, "r²SCAN": -30.3, "PBEsol": -7.91}, "core's_part_of_a_in_HSE06_MHz": 46.0, "axial_b_MHz": {"HSE06": -54.8, "DD-PBE0": -50.0, "r²SCAN": -44.0, "PBEsol": -36.6}, "principal_values_in_HSE06_MHz": [-131, 33.8, 32.9], "axis_of_b_in_HSE06": "0.77 -0.08 -0.63", "quadrupole_coupling_eQVzz/h_MHz": {"HSE06": 6.15, "DD-PBE0": 5.88, "r²SCAN": 5.11, "PBEsol": 4.63}, "η_in_HSE06": 0.5}, {"nucleus": "¹⁷O", "count": 1, "place_Å": "3.14 -1.00 -2.37", "from_the_nearest_atom_with_the_most_spin_Å": 2.53, "neighbours": "2 Si at 1.60 to 1.63 Å", "spin_on_each_atom": {"HSE06": 0.086, "DD-PBE0": 0.061, "r²SCAN": 0.093, "PBEsol": 0.088}, "spin_in_its_sphere_in_HSE06": {"s": 0.002, "p": 0.077}, "isotropic_a_MHz": {"HSE06": -10.9, "DD-PBE0": -13.2, "r²SCAN": -13.1, "PBEsol": -5.35}, "core's_part_of_a_in_HSE06_MHz": 12.6, "axial_b_MHz": {"HSE06": -15.2, "DD-PBE0": -11.6, "r²SCAN": -15.8, "PBEsol": -14.3}, "principal_values_in_HSE06_MHz": [-41.3, 4.39, 4.29], "axis_of_b_in_HSE06": "-0.53 -0.42 0.74", "quadrupole_coupling_eQVzz/h_MHz": {"HSE06": -4.74, "DD-PBE0": -5.15, "r²SCAN": -4.34, "PBEsol": -4.36}, "η_in_HSE06": 0.36}, {"nucleus": "²⁹Si", "count": 1, "place_Å": "3.14 0.18 -1.28", "from_the_nearest_atom_with_the_most_spin_Å": 1.65, "neighbours": "4 O at 1.59 to 1.65 Å", "spin_on_each_atom": {"HSE06": -0.011, "DD-PBE0": -0.011, "r²SCAN": -0.01, "PBEsol": -0.006}, "spin_in_its_sphere_in_HSE06": {"s": -0.003, "p": -0.007, "d": -0.004}, "isotropic_a_MHz": {"HSE06": 21.0, "DD-PBE0": 25.1, "r²SCAN": 19.5, "PBEsol": 15.1}, "axial_b_MHz": {"HSE06": -0.48, "DD-PBE0": -0.6, "r²SCAN": -0.23, "PBEsol": -0.28}, "principal_values_in_HSE06_MHz": [22.0, 21.1, 20.1]}, {"nucleus": "²⁹Si", "count": 1, "place_Å": "1.66 2.16 2.44", "from_the_nearest_atom_with_the_most_spin_Å": 3.65, "neighbours": "4 O at 1.60 to 1.63 Å", "spin_on_each_atom": {"HSE06": -0.005, "DD-PBE0": -0.003, "r²SCAN": -0.006, "PBEsol": -0.003}, "spin_in_its_sphere_in_HSE06": {"s": -0.002, "p": -0.004, "d": -0.001}, "isotropic_a_MHz": {"HSE06": 13.6, "DD-PBE0": 12.5, "r²SCAN": 14.1, "PBEsol": 11.1}, "axial_b_MHz": {"HSE06": -0.46, "DD-PBE0": -0.39, "r²SCAN": -0.33, "PBEsol": -0.36}, "principal_values_in_HSE06_MHz": [14.2, 13.9, 12.7], "axis_of_b_in_HSE06": "0.20 0.78 0.59"}, {"nucleus": "¹⁷O", "count": 1, "place_Å": "0.63 3.23 3.05", "from_the_nearest_atom_with_the_most_spin_Å": 5.03, "neighbours": "2 Si at 1.60 to 1.62 Å", "spin_on_each_atom": {"HSE06": 0.018, "DD-PBE0": 0.008, "r²SCAN": 0.025, "PBEsol": 0.025}, "spin_in_its_sphere_in_HSE06": {"s": 0.001, "p": 0.016}, "isotropic_a_MHz": {"HSE06": -4.45, "DD-PBE0": -3.51, "r²SCAN": -5.43, "PBEsol": -3.56}, "core's_part_of_a_in_HSE06_MHz": 2.6, "axial_b_MHz": {"HSE06": -3.25, "DD-PBE0": -1.69, "r²SCAN": -4.23, "PBEsol": -4.06}, "principal_values_in_HSE06_MHz": [-10.9, -1.33, -1.07], "axis_of_b_in_HSE06": "0.64 0.76 0.13", "quadrupole_coupling_eQVzz/h_MHz": {"HSE06": -5.23, "DD-PBE0": -5.41, "r²SCAN": -4.84, "PBEsol": -4.81}, "η_in_HSE06": 0.29}], "agreement_between_methods": {"about": "Each is against HSE06. The overlap is 1 − Σ|s − s′|/Σ(|s| + |s′|) over all atoms, and is 1 where their spins are the same. The counts and the mean are over the shells above that have a principal value of 5 MHz or more in HSE06, and the mean is of the changes' sizes, in the principal value whose axis lies nearest to that of HSE06's largest.", "DD-PBE0": {"overlap_of_the_atoms'_spins": 0.85, "shells_with_the_same_sign_of_a": "8 of 8", "same_strongest_shell": true, "mean_change_in_the_largest_principal_value_percent": 20}, "r²SCAN": {"overlap_of_the_atoms'_spins": 0.82, "shells_with_the_same_sign_of_a": "8 of 8", "same_strongest_shell": true, "mean_change_in_the_largest_principal_value_percent": 13}, "PBEsol": {"overlap_of_the_atoms'_spins": 0.73, "shells_with_the_same_sign_of_a": "8 of 8", "same_strongest_shell": true, "mean_change_in_the_largest_principal_value_percent": 29}}, "host_crystal": {"space_group": "P3_221", "primitive_cell_Å": ["4.9192 0.0000 0.0000", "-2.4596 4.2602 0.0000", "0.0000 0.0000 5.4160"], "supercell_matrix": [[-2, 1, 0], [-2, -3, 0], [2, 1, 2]], "nearest_image_Å": 13}, "run_times": ["a rough start in PBEsol or PBEsol+U, an HSE06 relaxation, and the couplings in HSE06 and then in the three other methods, in VASP (144 atoms): 5,919 s on 16 vCPUs (AMD EPYC)."]}